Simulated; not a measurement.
{"formula": "CrMn3Ir12", "space_group": "P4/mmm", "property": "Bader charges", "method": {"name": "r²SCAN, with Bader's analysis of the density", "program": "our DFT code", "known_error": "In our tests on over 100 crystals, our DFT code's and VASP's mean charges of an element differed by 0.01 e in the median, and by about 0.3 e at most, in perchlorates, where our DFT code's match a calculation with all the electrons."}, "notes": ["A Bader charge is not an oxidation state: in a salt it's usually smaller, and in an alloy it also counts how the atoms share the space.", "Our own script averages the atoms' charges, and gives any maximum of the density on a bond between two like atoms of a non-metal or metalloid to those atoms.", "Electrons between the atoms, as in an electride, count as an atom's unless the density has a maximum there.", "The values leave out spin–orbit coupling.", "The remaining notes are on the crystal's structure and ground state.", "r²SCAN puts the magnetic metals Cr, Fe and Co too low in energy beside many of their compounds, so one that has been made can seem unstable, most of all where that element is among its competing phases.", "r²SCAN can give a metal moments that are too large, or that the real one lacks, and can choose the wrong order."], "structure": {"cell": {"a": 3.81, "c": 15.299}, "sites": [["Cr", "1a", 0, 0, 0], ["Mn", "1b", 0, 0, 0.5], ["Mn", "2g", 0, 0, 0.2489], ["Ir", "1c", 0.5, 0.5, 0], ["Ir", "1d", 0.5, 0.5, 0.5], ["Ir", "2h", 0.5, 0.5, 0.2494], ["Ir", "4i", 0, 0.5, 0.1229], ["Ir", "4i", 0, 0.5, 0.3746]], "relaxed_in": "r²SCAN", "starting_structure": "a calculated one from the Alexandria database"}, "values": {"mean_charges_e": {"Cr": 1.15, "Mn": 1.02, "Ir": -0.35}, "mean_basin_volumes_Å3": {"Cr": 8.7, "Mn": 9.0, "Ir": 15.5}}, "ground_state": {"method": "r²SCAN", "program": "our DFT code", "energy_above_hull_meV_per_atom": 16, "magnetic_order": "ferrimagnetic"}, "run_times": {"this_property": ["Our DFT code, r²SCAN single point with Bader charges (16 atoms, 972 k-points, spin-polarised): 97 s on 16 vCPUs (AMD EPYC)."]}}